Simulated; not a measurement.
{"formula": "SrCaAgSn", "space_group": "F-43m", "property": "optical response and colour of a metal", "method": {"name": "r²SCAN", "program": "dft", "known_error": "In our tests on 21 metals, its reflectance near 633 nm missed the measured one by 4 percentage points in the median, but by 19 to 28 in copper, TiN and AuAl₂, and in an earlier test by 38 in VN."}, "notes": ["The spectrum is that of independent particles, without local fields or spin–orbit coupling. The free electrons' damping isn't calculated, but taken as 0.1 eV. The transitions between bands are smeared by 0.1 eV, and their lifetimes, which would smooth peaks and dips, are left out.", "A reflectance is a flat surface's at normal incidence, and the colour is that of its mirror reflection in daylight. They and ε are means over polarisations. The film is free-standing and has that mean ε, and the sunlight is AM1.5G. The sphere is far smaller than the wavelength, and a value for a range is a mean over photon energy. The dip is the lowest clear local minimum from 390 to 750 nm, and its place is only rough.", "r²SCAN puts the filled d bands of Ag too high, so any transitions from them begin too low, in a true metal by some tenths of an eV.", "The lowest plasmon is taken as the first energy at which ε₁ rises through zero with an ε₂ under 2, or under 5 if that zero is sharp. The strongest peak of energy loss can lie far higher. Over 8 eV ε₁ often grazes zero, so the plasmon can be many eV wide, and another zero could have counted. Its energy hasn't been tested against measurement."], "structure": {"cell": {"a": 7.735}, "sites": [["Sr", "4a", 0, 0, 0], ["Ca", "4b", 0.5, 0.5, 0.5], ["Ag", "4c", 0.25, 0.25, 0.25], ["Sn", "4d", 0.75, 0.75, 0.75]], "relaxed_in": "r²SCAN", "starting_structure": "a calculated one from the Alexandria database"}, "values": {"unscreened_plasma_energy_of_free_electrons_eV": 3.79, "lowest_plasmon_eV": 10.94, "interband_onset_eV": 0.34, "reflectance_percent": {"450 nm": 55, "550 nm": 44, "633 nm": 54, "650 nm": 54}, "permittivity_at_633_nm": {"ε1": -2.6, "ε2": 17}, "dip_in_reflectance": {"wavelength_nm": 550, "reflectance_percent": 44}, "interband_ε2": {"0.5 eV": 7.8, "0.75 eV": 34, "1 eV": 11, "1.25 eV": 11, "1.5 eV": 17, "2 eV": 15, "3 eV": 9.3, "5 eV": 4.8}, "plasmonic_quality_−ε1/ε2_at_633_nm": 0.15, "colour_CIELAB": {"L*": 75, "a*": 8, "b*": -6, "C*": 10}, "sunlight_absorbed_by_an_opaque_piece_percent": 48, "daylight_through_a_10_nm_film_percent": 32, "absorption_of_a_small_sphere_in_water_um2_per_um3": {"400 to 700 nm": 20, "700 to 1350 nm": 7.4}, "mean_interband_ε2_from_800_to_2500_nm": 17}, "ground_state": {"method": "r²SCAN", "program": "dft", "energy_above_hull_meV_per_atom": 87, "magnetic_order": "none"}, "notes_on_the_results": {"notes": ["The mean ε₁ first rises through zero at 0.62 eV, but with an ε₂ of 24 that is too damped to count as a plasmon. The lowest zero that is sharp, or has little loss, is the plasmon at 10.94 eV.", "Up to 8 eV, the mean ε₂ of the transitions between bands has local peaks of 35 at 0.8 eV, 21 at 1.7 eV and 5.7 at 5.4 eV. It first reaches 1 at 0.34 eV. A clear window, in which it stays under 1 just above the plasmon, is looked for only where the plasmon lies under 5 eV.", "Between 0.5 and 5 eV, a small sphere of it in water absorbs with its most prominent peak at 3.96 eV, where its cross-section for each volume is 100 μm² per μm³ and ε is −2.3 + 3.8i. The sphere's plasmon needs ε₁ near −3.5 and a small ε₂."]}, "run_times": {"this_property": ["r²SCAN single point with independent-particle optics (4 atoms, 8×8×8 k-mesh, 69 bands, k·p interpolation between the k-points): 25 s on 4 vCPUs (AMD EPYC)."]}}